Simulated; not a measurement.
{"formula": "RbLiPaBr6", "space_group": "P-31c", "property": "band gap", "method": {"name": "HSE06, without phonons or spin–orbit coupling", "program": "dft", "known_error": "We have no test on such magnets, and in our tests on four magnetic dioxides of actinides HSE06 missed the measured gap by 0.3 eV on average."}, "notes": ["Spin–orbit coupling, which is left out, splits a partly filled f shell, and may change this gap markedly.", "The remaining notes are on the crystal's structure and ground state.", "Few compounds of Pa have been made, so a missing competing phase is likelier than usual.", "A partly filled 5f shell has several states in r²SCAN, and a calculation can end in one that is up to 0.1 eV per atom above the lowest, with another gap and another ranking of the magnetic orders.", "r²SCAN puts the filled 5f levels of protactinium too high and the empty ones too low, so the real gap may be much wider than r²SCAN's, as it was by 1.5 to 2 eV in our tests of three dioxides.", "r²SCAN+rVV10 can choose the wrong magnetic order, or give one to a crystal that really has none."], "caution": "The crystal's structure or ground state is in some doubt; see the notes after the results.", "structure": {"cell": {"a": 7.138, "c": 14.822}, "sites": [["Rb", "2b", 0, 0, 0], ["Li", "2c", "1/3", "2/3", 0.25], ["Pa", "2d", "2/3", "1/3", 0.25], ["Br", "12i", 0.0061, 0.3712, 0.1415]], "relaxed_in": "r²SCAN+rVV10", "starting_structure": "a calculated one from the Alexandria database"}, "values": {"band_gap_eV": 3.38, "gap_type": "direct", "valence_top_at": "M", "conduction_bottom_at": "M", "least_direct_gap_eV": 3.38, "band_gap_with_spin_orbit_eV": null}, "ground_state": {"method": "r²SCAN+rVV10", "program": "dft", "energy_above_hull_meV_per_atom": 28, "band_gap_eV": 1.26, "band_gap_with_spin_orbit_eV": 1.01, "magnetic_order": "ferromagnetic", "kind_of_order_is_decided_in_this_method": false}, "notes_on_the_results": {"notes": ["Both edges belong to the majority spin.", "HSE06 with spin–orbit coupling isn't set up here for magnets. The change that the coupling makes in r²SCAN+rVV10 would leave a gap of 3.13 eV, but what it does to this partly filled shell there needn't hold in HSE06.", "The remaining notes are on the crystal's structure and ground state.", "The ground state's moments on protactinium are the spins alone, without the orbital moments that spin–orbit coupling brings. The real moments on protactinium, and their order, may be quite different, or they may vanish.", "The magnetic order is undecided, since the lowest states are too close to rank with confidence. The spins lie 7.1 Å or more apart and hardly couple, so they would be paramagnetic at all but the lowest temperatures."]}, "run_times": {"this_property": ["HSE06 single point with band energies (18 atoms, 12 k-points, bands at 3 k-points, spin-polarised): 3.5 min on 16 vCPUs (AMD EPYC).", "HSE06 single point with band energies (18 atoms, 12 k-points, bands at 3 k-points, spin-polarised): 3.6 min on 32 vCPUs (Intel Xeon).", "PBEsol+U single point, 2 runs (18 atoms, 4 k-points, spin-polarised): 16 to 21 s each on 4 vCPUs (Intel Xeon).", "PBEsol+U search for the lowest filling of the orbitals (18 atoms, 4 k-points, spin-polarised, light settings): 46 s on 4 vCPUs (Intel Xeon).", "Together these used 3.0 vCPU-hours."]}}